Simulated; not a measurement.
{"formula": "RhPd14Zn", "space_group": "Amm2", "property": "relaxed structure and formation energy", "method": {"name": "r²SCAN", "program": "dft", "known_error": "On alloys and other crystals with few anions or none in our tests, it missed measured formation enthalpies by 0.05 eV per atom and volumes by 1.5% on average. Its competing phases and elements may have used any of our builds. Put on one zero, their energies agreed within 0.13 meV per atom in nine of ten, but about one magnetic run in fifty ended in another state."}, "notes": ["A learned potential took the relaxation's first steps, and DFT finished it. No distortion of lower symmetry was looked for, except any that an order of spins or orbitals brings, so the crystal may be unstable against one.", "The hull is built from a list of measured and predicted phases of these elements, in the same method. Most of those were relaxed by a learned potential and then loosely by DFT, which in a few left the potential's cell as it was.", "In our tests the cohesive energies of 22 transition metals missed by 0.4 eV per atom on average, and a compound carries its elements' errors in proportion.", "The states at the Fermi level are averaged over about 0.1 eV.", "A label such as Pd1 counts that element's sites, in the structure's order.", "The formation energy is relative to fcc Rh, fcc Pd (ferromagnetic in r²SCAN, unlike the real metal; the moments lower that metal by about 10 meV per Pd atom) and hcp Zn.", "Our list of phases has no other structure of this formula, so none was compared.", "The calculation leaves out spin–orbit coupling, which is strong on Rh, and can change or remove the moments, and with them the order and any gap.", "r²SCAN can give a metal moments that are too large, or that the real one lacks, and can choose the wrong order."], "values": {"formation_energy_eV_per_atom": -0.058, "energy_above_hull_meV_per_atom": 35, "cohesive_energy_eV_per_atom": 4.08, "band_gap_eV": 0.0, "states_at_fermi_level_per_eV_per_atom": 1.08, "unenhanced_sommerfeld_coefficient_mJ_per_K2_per_mol_of_atoms": 2.54, "density_g_per_cm3": 11.61, "volume_Å3_per_atom": 14.82, "magnetic_order": "ferromagnetic", "kind_of_order_is_decided_in_this_method": true, "net_moment_μB_per_formula_unit": 6.03, "dimensions_of_bonding": 3, "is_polar": true, "nearest_neighbours_Å": {"Pd–Zn": 2.71, "Rh–Pd": 2.72, "Pd–Pd": 2.73}, "neighbours": {"Rh": "10 Pd at 2.72 to 2.78 Å and 2 Zn at 2.75 Å [anticuboctahedron]", "Pd1, Pd2 and Pd6": "12 Pd at 2.75 to 2.81 Å [anticuboctahedron]", "Pd3": "11 Pd at 2.73 to 2.79 Å and 1 Zn at 2.74 Å [cuboctahedron]", "Pd4": "11 Pd at 2.74 to 2.78 Å and 1 Rh at 2.74 Å [cuboctahedron]", "Pd5": "2 Rh at 2.73 and 2.78 Å, 8 Pd at 2.73 to 2.76 Å and 2 Zn at 2.74 and 2.77 Å [anticuboctahedron]", "Pd7": "1 Zn at 2.71 Å, 1 Rh at 2.72 Å and 10 Pd at 2.73 to 2.81 Å [cuboctahedron]", "Zn": "10 Pd (4 at 2.71, 4 at 2.74 and 2 at 2.77 Å) and 2 Rh at 2.75 Å [anticuboctahedron]"}, "lowest_mixture_of_other_formulas": [{"formula": "Pd8Zn", "space_group": "I4/mmm", "share_of_atoms": 0.562, "formation_energy_eV_per_atom": -0.166, "structure_is_from": "OQMD"}, {"formula": "Pd", "share_of_atoms": 0.375}, {"formula": "Rh", "share_of_atoms": 0.062}], "energy_above_that_mixture_meV_per_atom": 35}, "structure": {"cell": {"a": 9.031, "b": 5.507, "c": 9.537}, "sites": [["Rh", "2a", 0, 0, 0], ["Pd", "2b", 0.5, 0, 0.1664], ["Pd", "2b", 0.5, 0, 0.6667], ["Pd", "4c", 0.2478, 0, 0.3354], ["Pd", "4c", 0.2487, 0, 0.835], ["Pd", "4d", 0, 0.2493, 0.753], ["Pd", "4e", 0.5, 0.2494, 0.4169], ["Pd", "8f", 0.2439, 0.2492, 0.583], ["Zn", "2a", 0, 0, 0.501]], "relaxed_in": "r²SCAN", "before_relaxation": {"source": "a calculated one from the Alexandria database", "space_group": "Amm2", "cell": {"a": 9.117, "b": 5.569, "c": 9.581}, "sites": [["Rh", "2a", 0, 0, 0], ["Pd", "2b", 0.5, 0, 0.1628], ["Pd", "2b", 0.5, 0, 0.6632], ["Pd", "4c", 0.2479, 0, 0.3331], ["Pd", "4c", 0.2488, 0, 0.8331], ["Pd", "4d", 0, 0.2497, 0.7527], ["Pd", "4e", 0.5, 0.2495, 0.4134], ["Pd", "8f", 0.2444, 0.2493, 0.5812], ["Zn", "2a", 0, 0, 0.5008]]}}, "run_times": {"relaxation_and_ground_state": ["The learned potential PET-MAD, first guess at the structure, which DFT may not use (16 atoms): 11 s on 4 vCPUs (AMD EPYC).", "r²SCAN single point, 2 runs (16 atoms): 68 s (48 k-points, spin-polarised) and 75 s (144 k-points, light settings) on 4 vCPUs (Intel Xeon).", "r²SCAN single point, 12 runs (spin-polarised): from 25 s (16 atoms, 144 k-points, light settings) to 7.4 min (32 atoms, 384 k-points) on 16 vCPUs, summing to 23 min.", "r²SCAN relaxation, 2 runs (spin-polarised, 5 steps): 73 s (16 atoms, 180 k-points) and 5.5 min (32 atoms, 384 k-points) on 16 vCPUs.", "r²SCAN single point, 3 runs (32 atoms, spin-polarised, light settings): from 2.0 min (72 k-points) to 2.5 min (64 k-points) on 16 vCPUs (Intel Xeon), summing to 6.5 min.", "r²SCAN single point with band energies (16 atoms, 1,008 k-points, bands at 188 k-points, spin-polarised): 3.0 min on 16 vCPUs (Intel Xeon).", "Together these used 11 vCPU-hours."]}}